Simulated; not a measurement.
{"formula": "Sc3PtSi3", "space_group": "Pnma", "property": "electric field gradients and quadrupole couplings", "method": {"name": "r²SCAN", "program": "dft", "known_error": "These runs use's own PAW data, which differ from the ground state's."}, "notes": ["The gradients are for atoms at rest. Vzz is the tensor's principal value of largest size. A coupling is the size of eQVzz/h, for the isotope's tabulated quadrupole moment Q (Stone, IAEA, INDC(NDS)-0833, 2021). A site's number counts its element's sites in the structure's order.", "Spin–orbit coupling is left out, which can move the gradients at and beside Pt. In our tests it moved some heavy elements' by next to nothing, and Bi's in Bi₂Se₃ by over half.", "We haven't compared a gradient at Pt with measurement, so the known error doesn't cover it."], "caution": "Some of these results are doubtful; see the notes after them.", "values": {"sites": {"Sc1": {"Vzz_1e21_V_per_m2": -1.58, "asymmetry": 0.25, "isotope": "45Sc", "quadrupole_coupling_size_MHz": 8.43, "highest_NQR_line_MHz": 1.79}, "Sc2": {"Vzz_1e21_V_per_m2": -1.83, "asymmetry": 0.46, "isotope": "45Sc", "quadrupole_coupling_size_MHz": 9.76, "highest_NQR_line_MHz": 2.05}, "Sc3": {"Vzz_1e21_V_per_m2": 1.5, "asymmetry": 0.26, "isotope": "45Sc", "quadrupole_coupling_size_MHz": 7.97, "highest_NQR_line_MHz": 1.7}, "Pt": {"Vzz_1e21_V_per_m2": 6.8, "asymmetry": 0.4, "Vzz_axis": "at 69° to its shortest bond (to Si)"}, "Si1": {"Vzz_1e21_V_per_m2": 2.62, "asymmetry": 0.88}, "Si2": {"Vzz_1e21_V_per_m2": 2.27, "asymmetry": 0.53}, "Si3": {"Vzz_1e21_V_per_m2": -2.67, "asymmetry": 0.82}}}, "structure": {"cell": {"a": 11.692, "b": 4.034, "c": 10.21}, "sites": [["Sc", "4c", 0.0213, 0.25, 0.1238], ["Sc", "4c", 0.0992, 0.25, 0.4198], ["Sc", "4c", 0.3009, 0.25, 0.1581], ["Pt", "4c", 0.1787, 0.25, 0.8864], ["Si", "4c", 0.0428, 0.25, 0.6892], ["Si", "4c", 0.3246, 0.25, 0.5162], ["Si", "4c", 0.3441, 0.25, 0.7468]], "relaxed_in": "r²SCAN", "starting_structure": "a calculated one from the Materials Project"}, "ground_state": {"method": "r²SCAN", "program": "dft", "energy_above_hull_meV_per_atom": 0, "magnetic_order": "none"}, "notes_on_the_results": {"notes": ["At Pt, a coarser mesh of k-points changes the gradient by 9%.", "By Löwdin's projections in the DFT code, Pt's d orbitals hold 8.96 electrons, and dxy + dx²−y² − (dxz + dyz)/2 − dz² is −0.01, with z along the axis of Vzz. These counts move charge from anions to cations, so they compare only between sites with like neighbours, and to about 0.03 electron. A positive imbalance makes Vzz more positive, but uneven p orbitals, which aren't counted, often outweigh it.", "The gradient at Pt is what is left of large parts that cancel.", "At Sc1, Sc2, Sc3, Si1, Si2 and Si3, a coarser mesh of k-points may change the gradient by up to a quarter, or by 0.04 × 10²¹ V/m² where it is small.", "Where the asymmetry is near 1, Vzz's sign and axis say little.", "The remaining notes are on the crystal's structure and ground state.", "Learned potentials relaxed some other structures of this formula and put them higher, and DFT didn't calculate them, so one may still be lower."]}, "run_times": {"this_property": ["r²SCAN single point with electric field gradients (28 atoms, 216 k-points): 1.9 min on 4 vCPUs (Intel Xeon).", "r²SCAN single point with electric field gradients on a coarser k-mesh as a check (28 atoms, 108 k-points): 70 s on 4 vCPUs (Intel Xeon).", "r²SCAN single point (28 atoms, 216 k-points, spin-polarised): 2.3 min on 16 vCPUs (AMD EPYC).", "Together these used 49 vCPU-minutes."]}}